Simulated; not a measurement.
{"formula": "La3SiN", "space_group": "Pnma", "property": "orbital make-up of the electronic states", "method": {"name": "r²SCAN+rVV10, with Löwdin's projections of the states", "program": "our DFT code", "known_error": "In our tests on 61 crystals, our DFT code and VASP agreed within 0.05 eV on a centre and 1 point on a share nine times in ten, but another choice of orbitals often changes a share by 10 to 60% of itself, and typically moves a centre by 0.1 eV, or by 0.3 for an early metal's d and 0.7 for a metal's p."}, "notes": ["Our DFT code projects the states on free atoms' orbitals, made orthogonal by Löwdin's method, and our own script averages over energy, so counts and shares are approximate.", "A shell's centre is the mean energy of the middle 80% of its filled states, over all its element's atoms, and its marks are the means around their 10% and 90% points. Its count includes its share of the bonds, so a formally empty shell has one too.", "What a shell has below the lowest energy that is counted, as in the 2s bands of N, O and F, is left out, so its count can be short.", "Energies are from the Fermi level, and states are counted down to −12 eV. A shell may have gaps between its marks, so its centre is a mean and needn't be a level. Weight in a distant band can pull a mark far out, and the centre too.", "Densities of states are of both spins, and are converged to about 5%, except beside narrow peaks and in dips. Those at the Fermi level are averaged over about 0.1 eV, so beside a steep edge they take in its tail.", "The rest of the states lies in shells that aren't named, such as most elements' outer s, or in no orbital, as between the atoms. Most metals' empty p shells aren't projected on, so their neighbours' counts and shares take in part of that weight.", "The d shell of La is wide enough to take in part of the neighbours' states, so its weight in the filled states and at the Fermi level can be too high.", "The f shell of La is empty in the free atom, so its count is mixed in from other states, and its weight in the filled states and at the Fermi level depends much on the projection."], "values": {"filled_shells": {"La 5d": {"electrons_per_atom": 1.9, "centre_eV": -1.99, "lower_mark_eV": -4.9, "upper_mark_eV": -0.2}, "La 4f": {"electrons_per_atom": 0.2, "centre_eV": -2.08, "lower_mark_eV": -3.9, "upper_mark_eV": -0.2}, "Si 3p": {"electrons_per_atom": 2.9, "centre_eV": -1.89, "lower_mark_eV": -2.7, "upper_mark_eV": -1.2}, "N 2p": {"electrons_per_atom": 3.9, "centre_eV": -3.16, "lower_mark_eV": -4.1, "upper_mark_eV": -2.2}}, "states_at_the_fermi_level_per_eV_per_atom": 0.83, "mean_states_per_eV_per_atom_in_ranges_from_the_fermi_level": {"−1.5 to 0 eV": 0.41, "−0.3 to 0 eV": 0.76, "0 to 0.3 eV": 0.84, "0 to 1.5 eV": 0.92}, "shares_at_the_fermi_level_percent": {"La 5d": 80, "La 4f": 7, "Si 3p": 5, "N 2p": 1, "the rest": 7}, "states_at_the_fermi_level_per_eV_per_atom_of_its_element": {"La 5d": 1.11, "La 4f": 0.095, "Si 3p": 0.21, "N 2p": 0.053}}, "structure": {"cell": {"a": 7.166, "b": 10.142, "c": 6.856}, "sites": [["La", "4c", 0.021, 0.25, 0.0569], ["La", "8d", 0.1963, 0.0294, 0.6951], ["Si", "4c", 0.4507, 0.25, 0.9822], ["N", "4a", 0, 0, 0]], "relaxed_in": "r²SCAN+rVV10", "starting_structure": "a calculated one from the Alexandria database"}, "ground_state": {"method": "r²SCAN+rVV10", "program": "our DFT code", "energy_above_hull_meV_per_atom": 19, "magnetic_order": "none"}, "notes_on_the_results": {"notes": ["Within 1.5 eV of the Fermi level the density of states, per eV and atom and averaged over about 0.1 eV, is highest (1.28) at the upper end of that range. Within 1.5 eV of the Fermi level it is lowest (0.031) at −0.90 eV."]}, "run_times": {"this_property": ["Our DFT code, r²SCAN+rVV10 single point with density of states (20 atoms, 100 k-points, 630-point k-mesh for the density of states): 70 s on 16 vCPUs (AMD EPYC)."]}}